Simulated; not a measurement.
{"formula": "Mg3(PO4)2", "space_group": "P2_1/c", "property": "relaxed structure and ground state", "method": {"name": "B3LYP", "program": "dft", "in_general": "The crystal is relaxed with density functional theory in a plane-wave PAW code, using B3LYP, a hybrid functional that was fitted to molecules, with a fifth of exact exchange, with spin. DFT starts from a learned potential's guess (PET-MAD or PET-OMat) where that lies near the starting structure, and from the starting structure too where the guess goes far. A few collinear magnetic orders are tried wherever a moment survives, and the relaxation keeps the starting symmetry unless such an order lowers it. All this is at 0 K, for perfectly ordered crystals, without zero-point energy, spin–orbit coupling, a Hubbard U or long-range dispersion forces. Here r²SCAN relaxes each crystal first and searches its magnetic orders. B3LYP then relaxes it again on a coarser k-mesh, and its energy is corrected to the usual mesh by the change that r²SCAN shows between the two. In HSE06, where we tested it, that leaves an error of about 2 meV per atom in an insulator, and up to 20 in a metal. Where both functionals give a crystal no moments and a gap of over 0.15 eV, and r²SCAN shows that the coarser mesh displaces its structure, that is corrected in the same way."}, "values": {"volume_Å3_per_atom": 12.5, "density_g_per_cm3": 2.69, "formation_energy_eV_per_atom": -2.88, "band_gap_eV": 7.3, "least_direct_gap_eV": 7.32, "magnetic_order": "none"}, "structure": {"cell": {"a": 5.094, "b": 8.29, "c": 8.898, "beta": 120.11}, "sites": [["Mg", "2a", 0, 0, 0], ["Mg", "4e", 0.019, 0.1437, 0.6082], ["P", "4e", 0.3289, 0.6948, 0.2971], ["O", "4e", 0.1741, 0.6381, 0.7362], ["O", "4e", 0.1892, 0.5762, 0.1426], ["O", "4e", 0.2484, 0.6446, 0.4354], ["O", "4e", 0.3271, 0.1995, 0.1277]], "relaxed_in": "B3LYP", "starting_structure": "a measured one from the Crystallography Open Database", "before_relaxation": {"space_group": "P2_1/c", "cell": {"a": 5.071, "b": 8.282, "c": 8.832, "beta": 120.93}, "sites": [["Mg", "2a", 0, 0, 0], ["Mg", "4e", 0.0175, 0.1432, 0.6095], ["P", "4e", 0.3359, 0.6946, 0.3004], ["O", "4e", 0.1878, 0.6371, 0.7408], ["O", "4e", 0.1914, 0.5759, 0.1455], ["O", "4e", 0.2599, 0.6446, 0.4411], ["O", "4e", 0.3226, 0.1995, 0.1262]]}}, "measured": ["Measured at 296 K: a = 5.071 Å, b = 8.282 Å, c = 8.832 Å and β = 120.93° (Hong et al., Acta Crystallographica C, 2010; COD 2017953). The relaxed volume is 2.2% larger. In the measured cell, the relaxed fractional coordinates put every atom within 0.06 Å of its measured place."], "notes_on_the_results": {"notes": ["Relaxed Mg₃(PO₄)₂: space group P2_1/c, 26 atoms in the primitive cell, 12.50 Å³ per atom, 2.69 g/cm³", "Neighbours: Mg1 has 6 O (2 at 2.02, 2 at 2.15 and 2 at 2.21 Å) [MgO₆ octahedron, angles 80 to 100°]. Mg2 has 5 O at 1.98 to 2.13 Å. P has 4 O (1 at 1.53, 2 at 1.54 and 1 at 1.55 Å). O1, O2, O3 and O4 have 1 P at 1.53 to 1.55 Å and 2 Mg at 1.98 to 2.21 Å. The shortest Mg–Mg distance is 3.01 Å.", "Formation energy: −2.880 eV per atom, from hcp Mg (space group P6_3/mmc), black P (space group Cmce; measured enthalpies usually start from red P or else from white P, which lies higher) and O₂ molecules.", "Magnetism: no moments.", "r²SCAN had relaxed the crystal to 12.18 Å³ per atom.", "Band gap (B3LYP): 7.30 eV, indirect, from a point near k = (0.01, 0, 0.3) to Γ. At their nearest, the two edges' k-points lie 0.25 Å⁻¹ apart. The least direct gap is 7.32 eV, at Γ. On this structure r²SCAN's gap is 5.83 eV, and its least direct gap is 5.85 eV. Here k is in the reciprocal axes of the conventional cell."]}, "run_times": {"this_calculation": ["r²SCAN single point, 3 runs (26 atoms): from 8 s (36 k-points, spin-polarised) to 12 s (144 k-points) on 16 vCPUs, summing to 30 s.", "r²SCAN single point (26 atoms, 12 k-points): 5 s on 4 vCPUs (AMD EPYC).", "r²SCAN relaxation (26 atoms, 36 k-points, 5 steps): 9 s on 16 vCPUs (AMD EPYC).", "B3LYP relaxation (26 atoms, 12 k-points, 6 steps): 57 s on 16 vCPUs (AMD EPYC).", "r²SCAN single point with band energies, 2 runs (26 atoms, 36 k-points): 6 s (bands at 25 k-points) and 12 s (bands at 86 k-points) on 16 vCPUs (Intel Xeon).", "B3LYP single point with band energies (26 atoms, 20 k-points, bands at 2 k-points): 21 s on 16 vCPUs (Intel Xeon).", "Together these used 36 vCPU-minutes."]}}